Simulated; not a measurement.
{"formula": "PrMnGe", "space_group": "P4/nmm", "property": "altermagnetism and spin splitting", "method": {"name": "r²SCAN", "program": "our DFT code", "known_error": "Its classing of a given order agreed with a second analysis for all 137 antiferromagnets in our tests, so it is as sure as the calculated order and structure."}, "notes": ["These values belong to the calculated collinear order, which may well not be the real one, and another order would have others.", "In the calculated order, spins are opposed in all of the Mn–Mn pairs at 2.97 Å and in none at 4.20 Å. The real crystal's pattern can be another.", "The class leaves out the moments of the 4f electrons that are held in the core, and so holds only while those have no order of their own.", "The remaining notes are on the crystal's structure and ground state.", "Pr is calculated as trivalent, with its 4f electrons held in the core, so their moment and levels are left out. Its PAW file is pslibrary's, regenerated with an added f projector that was set by agreement with VASP.", "r²SCAN can give a metal moments that are too large, or that the real one lacks, and can choose the wrong order.", "r²SCAN's large moments on Mn made several metals' volumes over 5% too large in our tests."], "values": {"is_altermagnet_without_4f_moments": false, "largest_spin_moment_within_a_sphere_without_4f_moments_μB": 3.92}, "structure": {"origin_choice": 2, "cell": {"a": 4.203, "c": 7.51}, "sites": [["Pr", "2c", 0.25, 0.25, 0.3491], ["Mn", "2a", 0.75, 0.25, 0], ["Ge", "2c", 0.25, 0.25, 0.787]], "relaxed_in": "r²SCAN", "starting_structure": "a calculated one from the Materials Project"}, "ground_state": {"method": "r²SCAN", "program": "our DFT code", "energy_above_hull_meV_per_atom": 0, "magnetic_order_without_4f_moments": "antiferromagnetic"}, "notes_on_the_results": {"notes": ["It isn't an altermagnet, since an inversion takes one spin's atoms to the other's, which makes the two spins' bands the same at every k-point. None of the orders that were searched is one."]}}